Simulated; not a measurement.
{"formula": "Co2Rh2Pt", "space_group": "C2/m", "property": "orbital make-up of the electronic states", "method": {"name": "r²SCAN, with Löwdin's projections of the states", "program": "our DFT code", "known_error": "In our tests on 61 crystals, our DFT code and VASP agreed within 0.05 eV on a centre and 1 point on a share nine times in ten, but another choice of orbitals often changes a share by 10 to 60% of itself, and typically moves a centre by 0.1 eV, or by 0.3 for an early metal's d and 0.7 for a metal's p."}, "notes": ["Our DFT code projects the states on free atoms' orbitals, made orthogonal by Löwdin's method, and our own script averages over energy, so counts and shares are approximate.", "A shell's centre is the mean energy of the middle 80% of its filled states, over all its element's atoms, and its marks are the means around their 10% and 90% points. Its count includes its share of the bonds, so a formally empty shell has one too.", "Energies are from the Fermi level, and states are counted down to −12 eV. A shell may have gaps between its marks, so its centre is a mean and needn't be a level. Weight in a distant band can pull a mark far out, and the centre too.", "Densities of states are of both spins, and are converged to about 5%, except beside narrow peaks and in dips. Those at the Fermi level are averaged over about 0.1 eV, so beside a steep edge they take in its tail.", "The rest of the states lies in shells that aren't named, such as most elements' outer s, or in no orbital, as between the atoms. Most metals' empty p shells aren't projected on, so their neighbours' counts and shares take in part of that weight.", "These states are calculated without spin–orbit coupling, which would split Pt 5d.", "The remaining notes are on the crystal's structure and ground state.", "r²SCAN puts the magnetic metals Cr, Fe and Co too low in energy beside many of their compounds, so one that has been made can seem unstable, most of all where that element is among its competing phases.", "The magnetic orders were compared without spin–orbit coupling, which is strong on Rh, and can change which is lowest.", "r²SCAN can give a metal moments that are too large, or that the real one lacks, and can choose the wrong order."], "values": {"filled_shells": {"Co 3d": {"electrons_per_atom": 7.6, "centre_eV": -2.85, "lower_mark_eV": -5.1, "upper_mark_eV": -0.7}, "Rh 4d": {"electrons_per_atom": 8.3, "centre_eV": -2.9, "lower_mark_eV": -5.6, "upper_mark_eV": -0.6}, "Pt 5d": {"electrons_per_atom": 8.9, "centre_eV": -3.83, "lower_mark_eV": -5.8, "upper_mark_eV": -1.0}}, "states_at_the_fermi_level_per_eV_per_atom": 0.93, "mean_states_per_eV_per_atom_in_ranges_from_the_fermi_level": {"−1.5 to 0 eV": 1.33, "−0.3 to 0 eV": 1.12, "0 to 0.3 eV": 0.84, "0 to 1.5 eV": 1.02}, "shares_at_the_fermi_level_percent": {"Co 3d": 43, "Rh 4d": 39, "Pt 5d": 12, "the rest": 6}, "states_at_the_fermi_level_per_eV_per_atom_of_its_element": {"Co 3d": 0.99, "Rh 4d": 0.89, "Pt 5d": 0.57}}, "structure": {"cell": {"a": 8.31, "b": 3.783, "c": 5.836, "beta": 134.02}, "sites": [["Co", "4i", 0.4036, 0, 0.2102], ["Rh", "4i", 0.1997, 0, 0.6107], ["Pt", "2a", 0, 0, 0]], "relaxed_in": "r²SCAN", "starting_structure": "a calculated one from the Alexandria database"}, "ground_state": {"method": "r²SCAN", "program": "our DFT code", "energy_above_hull_meV_per_atom": 54, "magnetic_order": "ferromagnetic"}, "notes_on_the_results": {"notes": ["Within 1.5 eV of the Fermi level the density of states, per eV and atom and averaged over about 0.1 eV, is highest (1.58) at the lower end of that range. Within 1.5 eV of the Fermi level it is lowest (0.42) at the upper end of that range."]}, "run_times": {"this_property": ["Our DFT code, r²SCAN single point with density of states (5 atoms, 11×11×11 k-mesh, 21×21×21 k-mesh for the density of states, spin-polarised): 2.1 min on 16 vCPUs (AMD EPYC)."]}}